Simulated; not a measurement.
{"formula": "Na2ScNpTe4", "space_group": "P2/m", "property": "altermagnetism and spin splitting", "method": {"name": "r²SCAN+rVV10", "program": "dft", "known_error": "Its classing of a given order agreed with a second analysis for all 137 antiferromagnets in our tests, so it is as sure as the calculated order and structure."}, "notes": ["These values belong to the calculated collinear order, which may well not be the real one, and another order would have others.", "The values leave out spin–orbit coupling.", "The remaining notes are on the crystal's structure and ground state.", "A partly filled 5f shell has several states in r²SCAN, and a calculation can end in one that is up to 0.1 eV per atom above the lowest, with another gap and another ranking of the magnetic orders.", "The moments on neptunium are the spins alone, without the orbital moment, which opposes the spin and is usually as large or larger. The real moments on neptunium, and their order, may be quite different, or they may vanish.", "The ground state's two gaps alone don't show whether spin–orbit coupling has inverted the bands.", "With moments on an open 5f shell, the gap in r²SCAN+rVV10 was typically one to two thirds of HSE06's in our tests, both without spin–orbit coupling, which may narrow them.", "With spin–orbit coupling a gap in r²SCAN+rVV10 is usually too narrow, unless the bands are inverted, so it needn't be nearer the real one than the gap without.", "r²SCAN+rVV10 can choose the wrong magnetic order, or give one to a crystal that really has none."], "values": {"is_altermagnet": false, "largest_spin_moment_within_a_sphere_μB": 3.8}, "structure": {"cell": {"a": 7.57, "b": 4.369, "c": 7.824, "beta": 108.81}, "sites": [["Na", "1a", 0, 0, 0], ["Na", "1e", 0.5, 0.5, 0], ["Sc", "1f", 0, 0.5, 0.5], ["Np", "1g", 0.5, 0, 0.5], ["Te", "2m", 0.2279, 0, 0.7279], ["Te", "2n", 0.2386, 0.5, 0.2636]], "relaxed_in": "r²SCAN+rVV10", "starting_structure": "a calculated one from the Alexandria database"}, "ground_state": {"method": "r²SCAN+rVV10", "program": "dft", "energy_above_hull_meV_per_atom": 17, "magnetic_order": "antiferromagnetic"}, "notes_on_the_results": {"notes": ["In the calculated order, spins are opposed in all of the Np–Np pairs at 4.37 Å. The real crystal's pattern can be another.", "It isn't an altermagnet, since a translation takes one spin's atoms to the other's, which makes the two spins' bands the same at every k-point. None of the orders that were searched is one."]}}